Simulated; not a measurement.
{"material": "amorphous SiO₂/largely crystalline HfO₂ with an oxide layer of Bi", "family": "dipole layers between amorphous silica and largely crystalline hafnia", "design": {"dopant": "Bi", "codopant": null, "share": 50}, "added_cations_1e14_per_cm2": {"Bi": 7.26}, "method": "Learned potentials made this structure. NEP89 quenched the two films, and PET-MAD relaxed them, and then, with every mass set to 25 u, melted the middle of the stack at 5000 K, held it at 3200 K for 4.5 ps, cooled it to 1400 K in 9 ps and then to 100 K, and relaxed it. r²SCAN at 500 eV (PAW, Γ point, dipole correction) then relaxed it for up to 12 steps, towards 0.12 eV/Å. Atoms tagged 0 stayed where the potentials put them, and those tagged 2 moved as one body. The undoped stacks' and crystalline oxides' values were calculated beforehand in the DFT code, with the same PAW files. A threshold shift is the vacuum step of a blank, which is the same stack with a layer of HfO₂, less this stack's.", "check_against_measurements": "This method missed its check: for six elements, differences between mean shifts were 0.32 V off, where 0.25 was allowed and predicting no change gives 0.44. That supports a large change's direction, and not its size. The other quantities are unchecked. No measured shift was compared for Bi.", "limits": "There is no silicon channel, gate metal or fixed charge, and the layer was put at the interface by hand. The potentials have no explicit long-range electrostatics. PET-MAD's energies favour large dipoles more than r²SCAN's do, so it probably exaggerates differences between layers. The slab's free faces can set its gap. The melt's height is fixed by an assumed volume for each oxide, which the added thickness mostly repeats.", "note": "This is one small glass. Its step scatters from glass to glass by 0.6 to 1.2 V, depending on the layer, so only the mean of many is a prediction. A state's shares are as the DFT code divides it among the atoms, and another division would give other shares.", "zero_of_the_shifts": "The blank only adds HfO₂ to HfO₂, which should shift nothing, yet its vacuum step lies 0.26 ± 0.05 V from that of the stack with no layer, for an unknown cause. So the zero of these shifts is unsure by about that much, and those from the blank were mostly more negative than the measured ones.", "threshold_shift_of_all_cells_V": {"mean": -0.673, "standard_error": 0.064, "cells": 128, "mean_from_the_stack_with_no_layer": -0.408}, "r2SCAN": {"vacuum_step_hafnia_less_silica_eV": 0.156, "slab_gap_eV": 3.025, "highest_filled_state_shares": {"O": 0.95, "Si": 0.0, "Hf": 0.05, "Bi": 0.0}, "lowest_empty_state_shares": {"O": 0.46, "Si": 0.03, "Hf": 0.0, "Bi": 0.51}, "threshold_shift_V": -1.978, "largest_force_left_eV_per_angstrom": 0.102, "dopants": {"Bi": {"effective_coordination_number": 3.58, "oxygen_bond_angstrom": 2.192, "share_of_its_oxygens_on_Si": 0.44, "share_of_its_oxygens_on_Hf": 0.56}}, "Si_O_Si_bridges": 39, "oxygens_on_one_Si": 18, "O_O_bonds": 0}, "structure_from_the_learned_potentials": {"cell_angstrom": [10.5, 10.5, 30.0], "elements": "O O Si O O O O O O Si Si Si Si O O Si O Si O O O Si Si O O Si O O Si O O O O Si O Si Si O O Si O O O O O O O O Si O O O Si O O O O Si Si Si Si O Si Si O O O O O Si O O Hf O O Hf O Hf Hf O O O Hf Hf O O Hf O Hf O Hf O O O Hf O Hf O O O O O Hf O O O O O O O O O O O O O O O O Hf O O Hf Hf O O O Hf O O Hf Hf O O O Hf O O Hf Hf O Hf Hf Hf Bi Bi O O O O Bi Bi O O O Bi Bi Bi O O O Bi O O", "tags": "11001001010010001110111011101010100111100110100101100101011000010011101021212121212121112222221211111221222211121111211111121122221122221221212211111111111111111111", "positions_angstrom": [[9.152, 2.546, 14.826], [4.471, 8.506, 10.118], [0.344, 5.976, 6.405], [9.718, 9.804, 5.594], [4.253, 2.416, 13.012], [4.152, 6.838, 8.092], [7.251, 0.693, 5.478], [8.194, 4.211, 11.481], [0.529, 8.757, 7.712], [6.978, 10.225, 11.581], [0.458, 9.596, 9.084], [3.5, 6.407, 6.665], [5.801, 6.328, 12.981], [6.832, 5.11, 6.955], [0.654, 3.058, 8.137], [5.507, 4.121, 6.823], [6.986, 10.358, 9.95], [9.368, 8.446, 11.32], [7.792, 5.586, 9.319], [6.113, 8.684, 8.097], [2.994, 2.144, 9.11], [4.35, 2.947, 9.597], [8.009, 5.738, 10.929], [4.323, 5.068, 6.208], [0.184, 8.756, 12.222], [1.623, 8.328, 11.531], [1.878, 10.455, 17.772], [5.189, 3.599, 8.331], [1.316, 2.092, 9.278], [5.562, 2.706, 5.951], [6.804, 6.454, 11.7], [8.28, 10.356, 7.681], [7.53, 1.193, 12.049], [6.818, 10.139, 8.364], [4.544, 0.043, 5.561], [4.029, 3.914, 12.407], [1.376, 3.241, 17.859], [10.062, 9.901, 18.606], [9.572, 9.191, 9.887], [5.759, 1.071, 6.115], [3.595, 9.379, 7.712], [5.51, 9.814, 12.131], [5.555, 2.162, 10.365], [9.48, 6.137, 7.335], [2.7, 4.545, 13.044], [8.721, 3.647, 7.685], [3.735, 7.748, 5.703], [1.617, 8.995, 10.034], [0.486, 8.895, 6.078], [0.9, 2.58, 10.736], [9.236, 6.812, 11.152], [1.92, 6.02, 6.883], [4.563, 8.34, 8.516], [5.316, 4.765, 12.939], [1.916, 9.595, 5.633], [3.876, 4.004, 10.768], [0.292, 7.362, 5.508], [4.392, 8.683, 11.725], [0.404, 9.9, 17.182], [8.717, 0.44, 6.21], [3.476, 9.358, 6.084], [0.119, 4.393, 5.926], [10.071, 3.192, 6.92], [0.168, 3.126, 14.956], [9.642, 1.796, 6.208], [0.574, 0.648, 8.708], [1.762, 6.749, 11.596], [0.258, 4.538, 14.177], [9.77, 7.047, 18.8], [8.234, 5.179, 7.822], [8.045, 9.08, 12.023], [5.866, 0.78, 7.711], [6.612, 5.878, 22.996], [10.497, 5.588, 20.905], [4.863, 6.991, 22.704], [7.921, 6.469, 19.041], [6.611, 4.505, 24.468], [4.77, 4.74, 20.368], [1.364, 3.214, 24.096], [4.668, 7.612, 18.231], [3.114, 4.505, 24.466], [0.24, 3.275, 16.655], [8.363, 8.464, 24.091], [5.521, 7.096, 16.306], [1.366, 9.719, 22.509], [0.951, 8.505, 16.617], [8.195, 3.449, 20.642], [6.156, 3.072, 20.683], [3.112, 5.878, 22.993], [3.112, 9.755, 24.468], [10.113, 0.631, 22.992], [10.113, 4.507, 24.468], [3.113, 2.064, 24.522], [6.613, 7.314, 24.52], [1.354, 0.023, 19.89], [1.364, 4.469, 22.512], [8.406, 10.307, 19.859], [5.362, 2.058, 18.255], [5.135, 4.775, 18.454], [8.291, 1.775, 19.482], [6.668, 3.312, 16.177], [8.361, 4.469, 22.513], [8.363, 3.214, 24.095], [7.415, 8.464, 19.635], [10.113, 2.066, 24.52], [3.112, 7.314, 24.518], [4.863, 1.742, 22.705], [10.113, 7.317, 24.519], [3.507, 7.864, 15.822], [1.891, 8.528, 19.595], [8.315, 4.399, 18.897], [8.361, 9.719, 22.508], [6.437, 0.304, 20.729], [10.074, 2.934, 21.067], [4.602, 7.319, 12.536], [3.095, 0.556, 20.807], [8.362, 6.993, 22.704], [9.99, 0.267, 16.177], [6.602, 5.847, 20.724], [1.031, 6.606, 19.504], [4.36, 5.344, 15.884], [3.461, 3.128, 20.371], [5.551, 0.407, 16.989], [6.612, 0.628, 22.995], [2.757, 3.436, 17.105], [3.012, 5.749, 20.788], [10.112, 9.757, 24.461], [1.364, 8.464, 24.092], [4.862, 9.716, 22.51], [1.364, 1.746, 22.705], [4.757, 3.618, 16.956], [1.282, 3.69, 20.656], [4.864, 4.467, 22.51], [6.614, 2.064, 24.521], [6.614, 9.755, 24.466], [4.863, 8.462, 24.094], [1.218, 2.098, 19.031], [8.363, 1.745, 22.704], [3.112, 0.628, 22.996], [2.874, 8.53, 17.678], [1.362, 6.994, 22.703], [4.834, 1.563, 20.135], [10.112, 5.879, 22.996], [4.864, 3.213, 24.094], [0.899, 4.734, 12.031], [8.418, 2.566, 17.433], [7.541, 0.174, 17.618], [2.202, 6.574, 17.803], [1.373, 2.148, 14.52], [4.342, 1.575, 15.832], [7.632, 2.456, 10.294], [5.304, 8.633, 20.11], [1.061, 4.54, 18.82], [6.961, 0.748, 15.088], [5.842, 9.103, 16.153], [7.154, 2.639, 14.154], [8.142, 9.643, 15.76], [2.35, 6.074, 15.728], [6.34, 6.746, 14.421], [7.196, 6.682, 17.276], [2.899, 9.151, 12.192], [3.114, 1.08, 14.164], [10.119, 0.231, 20.895], [4.548, 10.159, 18.634]]}, "structure_after_r2SCAN": {"cell_angstrom": [10.5, 10.5, 30.0], "elements": "O O Si O O O O O O Si Si Si Si O O Si O Si O O O Si Si O O Si O O Si O O O O Si O Si Si O O Si O O O O O O O O Si O O O Si O O O O Si Si Si Si O Si Si O O O O O Si O O Hf O O Hf O Hf Hf O O O Hf Hf O O Hf O Hf O Hf O O O Hf O Hf O O O O O Hf O O O O O O O O O O O O O O O O Hf O O Hf Hf O O O Hf O O Hf Hf O O O Hf O O Hf Hf O Hf Hf Hf Bi Bi O O O O Bi Bi O O O Bi Bi Bi O O O Bi O O", "tags": "11001001010010001110111011101010100111100110100101100101011000010011101021212121212121112222221211111221222211121111211111121122221122221221212211111111111111111111", "positions_angstrom": [[9.001, 2.669, 14.506], [4.465, 8.51, 10.111], [0.344, 5.976, 6.405], [9.718, 9.804, 5.594], [4.094, 2.392, 12.823], [4.152, 6.838, 8.092], [7.251, 0.693, 5.478], [8.188, 4.192, 11.451], [0.529, 8.757, 7.712], [6.994, 10.179, 11.566], [0.458, 9.596, 9.084], [3.5, 6.407, 6.665], [5.77, 6.266, 12.881], [6.832, 5.11, 6.955], [0.654, 3.058, 8.137], [5.507, 4.121, 6.823], [6.979, 10.327, 9.94], [9.386, 8.413, 11.322], [7.814, 5.586, 9.307], [6.113, 8.684, 8.097], [3.004, 2.092, 9.037], [4.33, 2.92, 9.559], [8.004, 5.72, 10.917], [4.323, 5.068, 6.208], [0.202, 8.748, 12.209], [1.641, 8.35, 11.501], [1.83, 10.477, 17.427], [5.189, 3.599, 8.331], [1.333, 2.07, 9.256], [5.562, 2.706, 5.951], [6.748, 6.433, 11.584], [8.28, 10.356, 7.681], [7.567, 1.144, 11.983], [6.818, 10.139, 8.364], [4.544, 0.043, 5.561], [3.937, 3.914, 12.289], [1.252, 3.24, 17.529], [10.018, 9.902, 18.224], [9.584, 9.147, 9.878], [5.759, 1.071, 6.115], [3.595, 9.379, 7.712], [5.533, 9.775, 12.13], [5.535, 2.152, 10.349], [9.48, 6.137, 7.335], [2.646, 4.604, 12.934], [8.721, 3.647, 7.685], [3.735, 7.748, 5.703], [1.642, 9.061, 10.029], [0.486, 8.895, 6.078], [0.952, 2.541, 10.721], [9.237, 6.779, 11.172], [1.92, 6.02, 6.883], [4.563, 8.34, 8.516], [5.272, 4.709, 12.786], [1.916, 9.595, 5.633], [3.798, 4.01, 10.651], [0.292, 7.362, 5.508], [4.397, 8.664, 11.721], [0.383, 9.897, 16.812], [8.717, 0.44, 6.21], [3.476, 9.358, 6.084], [0.119, 4.393, 5.926], [10.071, 3.192, 6.92], [0.014, 3.214, 14.661], [9.642, 1.796, 6.208], [0.574, 0.648, 8.708], [1.765, 6.778, 11.49], [0.131, 4.647, 13.909], [9.783, 7.12, 18.465], [8.234, 5.179, 7.822], [8.057, 9.039, 12.013], [5.866, 0.78, 7.711], [6.479, 5.89, 22.629], [10.34, 5.584, 20.529], [4.73, 7.003, 22.338], [7.963, 6.528, 18.785], [6.477, 4.517, 24.101], [4.65, 4.773, 20.005], [1.231, 3.226, 23.729], [4.614, 7.588, 17.99], [2.98, 4.517, 24.1], [0.087, 3.332, 16.353], [8.23, 8.476, 23.725], [5.46, 7.056, 16.131], [1.232, 9.731, 22.142], [0.959, 8.508, 16.251], [8.045, 3.474, 20.306], [6.012, 3.088, 20.317], [2.978, 5.89, 22.627], [2.979, 9.767, 24.101], [9.98, 0.643, 22.625], [9.98, 4.519, 24.102], [2.98, 2.076, 24.156], [6.48, 7.326, 24.154], [1.228, 0.025, 19.555], [1.231, 4.481, 22.145], [8.314, 10.324, 19.426], [5.304, 2.047, 17.887], [5.009, 4.776, 18.091], [8.142, 1.814, 19.137], [6.538, 3.467, 15.863], [8.228, 4.481, 22.146], [8.23, 3.226, 23.729], [7.376, 8.455, 19.402], [9.98, 2.078, 24.153], [2.979, 7.326, 24.152], [4.73, 1.754, 22.339], [9.98, 7.329, 24.153], [3.501, 7.958, 15.557], [1.832, 8.553, 19.291], [8.244, 4.422, 18.545], [8.228, 9.731, 22.141], [6.293, 0.3, 20.345], [9.919, 2.933, 20.726], [4.567, 7.274, 12.488], [2.973, 0.588, 20.447], [8.229, 7.005, 22.338], [9.965, 0.225, 15.781], [6.524, 5.814, 20.378], [1.026, 6.615, 19.211], [4.203, 5.385, 15.588], [3.345, 3.164, 19.984], [5.506, 0.369, 16.665], [6.479, 0.64, 22.629], [2.623, 3.313, 16.746], [2.876, 5.786, 20.427], [9.979, 9.769, 24.095], [1.231, 8.476, 23.725], [4.729, 9.728, 22.144], [1.231, 1.758, 22.338], [4.6, 3.622, 16.607], [1.121, 3.671, 20.315], [4.731, 4.479, 22.143], [6.48, 2.076, 24.155], [6.48, 9.767, 24.1], [4.73, 8.474, 23.728], [1.057, 2.098, 18.691], [8.229, 1.757, 22.338], [2.979, 0.64, 22.629], [2.867, 8.575, 17.423], [1.229, 7.006, 22.337], [4.702, 1.589, 19.763], [9.979, 5.891, 22.629], [4.731, 3.225, 23.727], [0.877, 4.758, 11.859], [8.271, 2.7, 17.132], [7.472, 0.034, 17.406], [2.163, 6.603, 17.501], [1.21, 2.256, 14.18], [4.299, 1.553, 15.498], [7.612, 2.44, 10.268], [5.263, 8.68, 19.859], [1.003, 4.552, 18.481], [6.952, 0.78, 14.973], [5.802, 9.052, 15.859], [6.984, 2.636, 13.929], [8.1, 9.571, 15.548], [2.225, 6.268, 15.395], [6.375, 6.638, 14.29], [7.193, 6.762, 17.054], [2.912, 9.152, 12.188], [2.907, 1.086, 13.962], [9.991, 0.249, 20.52], [4.433, 10.122, 18.279]]}, "run_times": ["melt and quench of 2 cells with the learned potential PET-MAD, 64 runs (164 atoms): 2,056 to 6,137 s each on 4 vCPUs (AMD EPYC, Intel Xeon).", "r²SCAN relaxation, 128 runs (164 atoms): 102 to 1,683 s each on 16 vCPUs (AMD EPYC, Intel Xeon).", "HSE06 single point, 4 runs (164 atoms): 392 to 1,036 s each on 16 vCPUs (AMD EPYC, Intel Xeon)."]}